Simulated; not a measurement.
{"step": "WO2Cl2* + SiCl3* → WO2Cl* + SiCl4*", "face": "tetragonal WSi₂(112)", "about": "Part of a network of reactions for the thermal atomic layer deposition of WSi2 on itself. The slab was cut from the crystal at rev-vdW-DF2's lattice (a = 3.226, c = 7.858 Å), and is 8.4 Å thick, with its lowest 57% of atoms held and Si outermost. In rev-vdW-DF2 it had the lowest surface energy of 19 endings of 9 low-index faces that aren't polar, each in its smallest cell, at chemical potentials midway between those of the film's equilibria with its two neighbouring solids. In rev-vdW-DF2's tests of this slab with Cl, CO and an adatom, a finer k-mesh than the energies' moved an energy of adsorption by up to 0.005 eV (0.3%), a wider cell (where the site was the same) by 0.04 eV (2.4%), and more held layers by 0.09 eV (5.5%), where the percentages are of those energies' mean size. Its outer atoms shift off their symmetric places, in patterns that lie within 0.02 eV a cell of one another. The film is taken to be this form of the crystal, though it may grow in another, or be amorphous.", "method": "Plane-wave PAW DFT in our DFT code. rev-vdW-DF2 made the structures and vibrations, from starts that learned potentials proposed, and r²SCAN+rVV10, optB88-vdW and RPBE are single points on those structures. optB88-vdW is close kin to rev-vdW-DF2, so their agreement shows little, and RPBE has no dispersion, so it binds large fragments too weakly. A star marks what is adsorbed. Each fragment is alone in its cell on a clean face, where a film that grows is crowded and rough. Energies are electronic, with no zero-point energy unless they say so. The slab is W24Si60, with its lowest 48 atoms held, in a cell of 1.24 nm² by 25 Å, with a dipole correction. Its k-mesh is 2×2 shifted for structures and 3×3 for energies, which are extrapolated from a Gaussian smearing of 0.2 eV. Each energy had a search for lower electronic states. rev-vdW-DF2's also tested for a magnet, and the other methods have spin only where it found one. Wavenumbers are with the slab held still, so by the reduced mass the stretch of a bond to one of its atoms is too low, by up to about half where that atom is much the lighter. Reactants and products are each at their lowest found, and apart, from runs that aren't among those timed here. For a metal complex that any cycle doses, a whole silane, H2, O2, O3 and N2O, that is only among the forms in which it lands from the gas. Atoms count as bonded within 1.22 times the sum of their covalent radii plus 0.1 Å, and hollows of different stacking aren't told apart.", "search": "The learned potential PET-MAD began 36 scans and 80 guesses with the bonds half made, and refined the lowest, which it also tried at 24 other places. Another learned potential climbed from 32 copies of the lowest tops. DFT tried 2 of the lowest paths, and a lower one may exist. Moves between sites and conformers are taken to be faster than the step. One calculator jumped between all these structures, which is the likely cause of any warning on its trajectory's energy.", "known_errors": ["Against 15 barriers of small molecules on Ru, Rh, Ir and NiAl, derived from measurements (three are those of functionals that match molecular beams, one of them RPBE), the mean absolute error was 0.41 eV (46% of the mean size) in rev-vdW-DF2, 0.50 (55%) in r²SCAN+rVV10, 0.35 (39%) in optB88-vdW and 0.16 (18%) in RPBE. On average rev-vdW-DF2 put the 7 from the gas 0.56 eV (77%) too low, the 5 splittings on the surface 0.29 eV (31%) too low and the 3 recombinations 0.28 eV (22%) too high. In rev-vdW-DF2, 29 differences between them of over 0.2 eV (0.87 on average) were 58% off, and 86% had the right sign. So rev-vdW-DF2 missed our pass mark (0.2 eV and 25%, with differences under 50% off and 85% right in sign). RPBE met it. Trends between faces are barely tested. No measured case had a halogen, a precursor or a large ligand, or was on Mo or a silicide.", "In all 26 whole reactions that were checked against tabulated enthalpies (of metal halides, carbonyls and RuO₄), all four methods put the way from the gaseous precursor to the film too far uphill, by a mean 1.6 to 1.9 eV a molecule (47% to 57% of the mean size). Their spread doesn't show this error, and how it's shared among the steps is unknown.", "A random 162 steps were searched again on PET-MAD alone, about three times as hard and from another seed. In rev-vdW-DF2 its top was over 0.1 eV lower (about 14% of a typical barrier) in 24, and that much higher in 11. Only 10 of the lower ones were converged saddles that lead to the products, and those were at most 0.5 eV lower.", "As a test of the program alone, VASP made r²SCAN+rVV10 single points on the same structures for 1099 steps of smaller fragments without spin. Its barriers differed from our DFT code's by a mean 0.004 eV (0.6% of their mean size), and by at most 0.03."], "outcome": "The top is a saddle that was converged on DFT's forces, with a negative curvature along its mode. DFT relaxations from its two sides gave the structures before and after it. Those could stop at 0.05 eV/Å, so either may be a shelf and no true minimum.", "reaction_energy_eV": {"rev-vdW-DF2": 0.67, "r²SCAN+rVV10": 0.61, "optB88-vdW": 0.75, "RPBE": 0.35, "range": "0.40 eV, 67% of their mean size (0.14 eV without RPBE)", "signs": "agree"}, "in_rev-vdW-DF2": {"apart": {"WO2Cl2*": "W to 3 Si and 1 W; O to 1 Si (×2)", "SiCl3*": "Si to 1 Si", "WO2Cl*": "W to 5 Si and 2 W; O to 1 Si (×2)", "SiCl4*": "no bond to the slab"}, "along_the_path": {"before": {"eV_against_the_top_on_the_structures_mesh": -0.35, "parting_W1–Cl2_Å": 2.65, "forming_Cl2–Si7_Å": 3.98, "bonded": "W to 2 Si and 1 W; Cl to 1 Si; O to 1 Si; Si to 1 Si"}, "top": {"eV_against_the_top_on_the_structures_mesh": 0.0, "parting_W1–Cl2_Å": 3.47, "forming_Cl2–Si7_Å": 2.66, "bonded": "W to 1 Si and 1 W; Cl to 1 Si (×2); O to 1 Si; Si to 1 Si"}, "after": {"eV_against_the_top_on_the_structures_mesh": -0.24, "parting_W1–Cl2_Å": 4.18, "forming_Cl2–Si7_Å": 2.09, "bonded": "W to 2 Si and 1 W; O to 1 Si; Si to 1 Si; Cl to 1 Si"}}, "at_the_top": {"bonds_to_the_slab_Å": {"W1–Si(s)": [2.64], "W1–W(s)": [2.65], "Cl2–Si(s)": [2.22], "O5–Si(s)": [1.71], "Si7–Si(s)": [2.47], "Cl9–Si(s)": [2.18]}, "own_bonds_Å": {"W1–Cl3": 2.28, "W1–O4": 1.71, "W1–O5": 1.87, "Cl2–Si7": 2.66, "Cl6–Si7": 2.08, "Si7–Cl8": 2.07}, "bader_charge_e": -1.98, "bader_charges_e": {"W1": 1.85, "Cl2": -0.67, "Cl3": -0.5, "O4": -0.83, "O5": -1.27, "Cl6": -0.71, "Si7": 1.55, "Cl8": -0.71, "Cl9": -0.69}, "work_function_eV": {"clean": 4.63, "with_it": 5.04}, "d_band_centre_of_the_bonded_atoms_when_clean_eV": -0.31, "largest_move_of_a_slab_atom_Å": 0.38, "wavenumbers_cm-1": "114i 26 34 52 65 74 76 88 93 107 108 120 129 136 152 181 205 224 258 277 286 381 492 524 542 685 955", "structure_Å": "W1 0.00 0.00 1.61; Cl2 2.76 2.02 2.18; Cl3 -0.73 1.85 2.72; O4 1.43 -0.69 2.24; O5 -1.27 -1.37 1.72; Cl6 5.46 3.65 3.42; Si7 5.42 2.00 2.15; Cl8 5.36 0.27 3.28; Cl9 8.20 1.81 2.21; W(s) 0.27 0.17 -1.02; Si(s) -1.34 -1.63 0.02; Si(s) 2.42 1.56 0.03; Si(s) 5.78 2.40 -0.26; Si(s) 8.42 1.74 0.04"}}, "notes": ["SiCl4* is taken as it lands from the gas, with no full bond from its Si to the slab. A form with one may be much lower, and may be the one in which it lands on another face.", "Past the top further bonds part, to give WO2Cl* + SiCl3* + Cl*, so the path doesn't end at the equation's products, and any backward rate follows only from detailed balance."], "run_times": ["a search for a fragment's poses with the learned potential PET-MAD (89 atoms): 1,208 s on 16 vCPUs (AMD EPYC).", "a search for a step's saddles with the learned potential PET-MAD (93 atoms): 4,253 s on 16 vCPUs (AMD EPYC).", "rev-vdW-DF2 search for a saddle and its ends in our DFT code, with the learned potential PET-MAD choosing the steps, 2 runs (93 atoms): 681 to 1,529 s each on 16 vCPUs (AMD EPYC).", "rev-vdW-DF2 relaxation of a slab in our DFT code (84 atoms): 26 s on 16 vCPUs (AMD EPYC).", "rev-vdW-DF2 single point on a slab in our DFT code, with a search for lower electronic states, 3 runs (84 to 93 atoms): 16 to 275 s each on 16 vCPUs (AMD EPYC).", "r²SCAN+rVV10 single point on a slab in our DFT code, with a search for lower electronic states, 2 runs (84 to 93 atoms): 82 to 136 s each on 16 vCPUs (AMD EPYC).", "optB88-vdW single point on a slab in our DFT code, with a search for lower electronic states, 2 runs (84 to 93 atoms): 29 to 63 s each on 16 vCPUs (AMD EPYC).", "RPBE single point on a slab in our DFT code, with a search for lower electronic states, 2 runs (84 to 93 atoms): 19 to 43 s each on 16 vCPUs (AMD EPYC).", "searches for saddles and their ends with a learned potential, and not DFT (93 atoms): 32 s on one shared H100.", "rev-vdW-DF2 force constants of an adsorbate by finite differences in our DFT code, 2 runs (93 atoms): 366 to 470 s each on 16 vCPUs (AMD EPYC)."]}